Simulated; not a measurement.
{"formula": "Sc4RuIr3", "space_group": "I4/mmm", "property": "electric field gradients and quadrupole couplings", "method": {"name": "r²SCAN", "program": "dft", "known_error": "These runs use's own PAW data, which differ from the ground state's."}, "notes": ["The gradients are for atoms at rest. Vzz is the tensor's principal value of largest size. A coupling is the size of eQVzz/h, for the isotope's tabulated quadrupole moment Q (Stone, IAEA, INDC(NDS)-0833, 2021). A site's number counts its element's sites in the structure's order.", "Spin–orbit coupling is left out, which can move the gradients at and beside Ir. In our tests it moved some heavy elements' by next to nothing, and Bi's in Bi₂Se₃ by over half."], "caution": "Some of these results are doubtful; see the notes after them.", "values": {"sites": {"Sc": {"Vzz_1e21_V_per_m2": 0.28, "asymmetry": 0.84, "isotope": "45Sc", "quadrupole_coupling_size_MHz": 1.49, "highest_NQR_line_MHz": 0.294}, "Ru": {"Vzz_1e21_V_per_m2": 0.67, "asymmetry": 0.0, "isotope": "101Ru", "quadrupole_coupling_size_MHz": 7.44, "highest_NQR_line_MHz": 2.23}, "Ir1": {"Vzz_1e21_V_per_m2": 6.79, "asymmetry": 0.0, "Vzz_axis": "along c", "isotope": "191Ir", "quadrupole_coupling_size_MHz": 134, "highest_NQR_line_MHz": 67.0}, "Ir2": {"Vzz_1e21_V_per_m2": -3.99, "asymmetry": 0.0, "Vzz_axis": "along c", "isotope": "191Ir", "quadrupole_coupling_size_MHz": 78.6, "highest_NQR_line_MHz": 39.3}}}, "structure": {"cell": {"a": 4.528, "c": 12.836}, "sites": [["Sc", "8g", 0, 0.5, 0.1238], ["Ru", "2a", 0, 0, 0], ["Ir", "2b", 0, 0, 0.5], ["Ir", "4e", 0, 0, 0.2497]], "relaxed_in": "r²SCAN", "starting_structure": "a calculated one from the Alexandria database"}, "ground_state": {"method": "r²SCAN", "program": "dft", "energy_above_hull_meV_per_atom": 1, "magnetic_order": "none"}, "notes_on_the_results": {"notes": ["At Ir2, a coarser mesh of k-points changes the gradient by 12%.", "By Löwdin's projections in the DFT code, Ir1's d orbitals hold 8.12 electrons, and dxy + dx²−y² − (dxz + dyz)/2 − dz² is +0.01, with z along the axis of Vzz; Ir2's d orbitals hold 8.13 electrons, and dxy + dx²−y² − (dxz + dyz)/2 − dz² is −0.02, with z along the axis of Vzz. These counts move charge from anions to cations, so they compare only between sites with like neighbours, and to about 0.03 electron. A positive imbalance makes Vzz more positive, but uneven p orbitals, which aren't counted, often outweigh it.", "The gradient at Ir1 and Ir2 is less sure than the known error says.", "At Sc and Ru, a coarser mesh of k-points may change the gradient by up to a quarter, or by 0.04 × 10²¹ V/m² where it is small.", "Where the asymmetry is near 1, Vzz's sign and axis say little."]}, "run_times": {"this_property": ["r²SCAN single point with electric field gradients (8 atoms, 3,087 k-points): 94 s on 4 vCPUs (Intel Xeon).", "r²SCAN single point with electric field gradients on a coarser k-mesh as a check (8 atoms, 1,600 k-points): 89 s on 4 vCPUs (Intel Xeon).", "r²SCAN single point (8 atoms, 800 k-points): 21 s on 4 vCPUs (AMD EPYC).", "Together these used 14 vCPU-minutes."]}}